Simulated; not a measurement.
{"formula": "Ba2MgAgZn2", "space_group": "Ibam", "property": "magnetic ground state among collinear orders", "method": {"name": "r²SCAN", "program": "dft", "known_error": "On metals with no moment on V to Ni or in an f shell in our tests, it told rightly whether a magnet has a net moment or is an antiferromagnet in 4 of 7, gave moments to 7 of 18 that have no magnetic order, and made weak magnets' moments several times too large. Its competing phases and elements may have used any of our builds. Put on one zero, their energies agreed within 0.13 meV per atom in nine of ten, but about one magnetic run in fifty ended in another state."}, "notes": ["The moments are spins alone, and a site's is that within a sphere whose radius is about 0.4 of its atom's shortest bond."], "caution": "Some of these results are doubtful; see the notes after them.", "values": {"magnetic_order": "ferromagnetic", "kind_of_order_is_decided_in_this_method": false, "net_moment_μB_per_formula_unit": 0.38, "magnetisation_T": 0.025, "site_moments_μB": {"Ba": 0.04}, "spin_polarisation_at_fermi_level_percent": -9}, "structure": {"cell": {"a": 6.652, "b": 15.175, "c": 7.13}, "sites": [["Ba", "8j", 0.2353, 0.3363, 0], ["Mg", "4a", 0, 0, 0.25], ["Ag", "4b", 0.5, 0, 0.25], ["Zn", "8j", 0.2489, 0.5872, 0]], "relaxed_in": "r²SCAN", "starting_structure": "a calculated one from the Alexandria database"}, "ground_state": {"method": "r²SCAN", "program": "dft", "energy_above_hull_meV_per_atom": 68}, "notes_on_the_results": {"notes": ["The polarisation is averaged over about 0.1 eV, and is negative since it favours the minority spin.", "The magnetic order is undecided, since a rougher run with opposed spins, which are slight within the atomic spheres, ended near or below parallel spins and wasn't followed up. The values are for the lowest of the other states. DFT often gives a metal weak moments that the real one lacks, so this one's may not be real.", "No state is clearly lower than this one, of those found from seven collinear starts. One rougher run, whose opposed spins are slight within the atomic spheres, ended 1.4 meV per Ba below parallel spins, and isn't counted among the other states."]}}